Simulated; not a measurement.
{"formula": "YAt2Br", "space_group": "C2/m", "property": "relaxed structure and formation energy", "method": {"name": "r²SCAN+rVV10", "program": "our DFT code", "known_error": "On layered crystals in our tests, it missed measured formation enthalpies by 0.08 eV per atom and volumes by 1.9% on average."}, "notes": ["A learned potential took the relaxation's first steps, and DFT finished it. No distortion of lower symmetry was looked for, except any that an order of spins or orbitals brings, so the crystal may be unstable against one.", "The values with spin–orbit coupling rest on a further run, with no atom moved. All the others leave it out. In our tests on six compounds, our DFT code and VASP differed by 0.01 eV per atom on average in the coupling's effect on the formation energy.", "The hull is built from a list of measured and predicted phases of these elements, in the same method. Most of those were relaxed by a learned potential and then loosely by DFT, which in a few left the potential's cell as it was.", "Our list of phases has no other structure of this formula, so none was compared.", "Nearly all the compounds of At from which the hull is built are copies of like elements' compounds, so a missing competing phase is likelier than usual.", "Spin–orbit coupling, left out unless a result names it, is strong in At. In our r²SCAN tests it raised four astatides' formation energies by 0.2 eV per At atom, lowered KAtF₄'s by as much, and narrowed the astatides' gaps by up to 0.9 eV.", "Astatine has no stable isotope, so this crystal is radioactive.", "The gap in r²SCAN+rVV10 is typically 20 to 30% too narrow, by our tests.", "With spin–orbit coupling a gap in r²SCAN+rVV10 is usually too narrow, so it needn't be nearer the real one than the gap without."], "structure": {"cell": {"a": 7.586, "b": 12.723, "c": 7.482, "beta": 108.75}, "sites": [["Y", "4g", 0, 0.1619, 0], ["At", "8j", 0.249, 0.3334, 0.2575], ["Br", "4i", 0.21, 0, 0.2249]], "relaxed_in": "r²SCAN+rVV10", "before_relaxation": {"source": "a guess, made by putting other elements into another crystal's structure, with its cell estimated from like compounds, by learned potentials and a fit to DFT's volumes", "space_group": "C2/m", "cell": {"a": 7.537, "b": 12.65, "c": 7.714, "beta": 108.95}, "sites": [["Y", "4g", 0, 0.1615, 0], ["At", "8j", 0.2499, 0.3349, 0.2633], ["Br", "4i", 0.213, 0, 0.2228]]}}, "values": {"formation_energy_eV_per_atom": -1.587, "energy_above_hull_meV_per_atom": 15, "band_gap_eV": 2.57, "gap_is_direct": false, "least_direct_gap_eV": 2.61, "density_g_per_cm3": 5.72, "volume_Å3_per_atom": 42.74, "magnetic_order": "none", "formation_energy_with_spin_orbit_eV_per_atom": -1.482, "band_gap_with_spin_orbit_eV": 2.07, "least_direct_gap_with_spin_orbit_eV": 2.11, "dimensions_of_bonding": 2, "is_polar": false, "nearest_neighbours_Å": {"Y–Br": 2.81, "Y–At": 3.11}, "neighbours": {"Y": "2 Br at 2.81 Å (86° apart) and 4 At (2 at 3.11 and 2 at 3.12 Å) [YBr₂At₄ octahedron, angles 86 to 92°]", "At": "2 Y at 3.11 and 3.12 Å (90° apart)", "Br": "2 Y at 2.81 Å (94° apart)"}, "lowest_mixture_of_other_formulas": [{"formula": "YAt3", "space_group": "R-3", "share_of_atoms": 0.667, "formation_energy_eV_per_atom": -1.338, "structure_is_by_analogy": true}, {"formula": "YBr3", "space_group": "C2/m", "share_of_atoms": 0.333, "formation_energy_eV_per_atom": -2.13, "structure_is_from": "the Materials Project"}], "energy_above_that_mixture_meV_per_atom": 15}, "notes_on_the_results": {"notes": ["The strongest bonds, judged by their lengths, form layers, and the shortest contact between those is At–At at 4.20 Å.", "The formation energy is relative to hcp Y (ferromagnetic in r²SCAN+rVV10, unlike the real metal; the moments lower that metal by about 40 meV per Y atom), solid At₂ (a calculated form, as the solid has never been made) and solid Br₂.", "The relaxed crystal is itself among the listed phases, one built by analogy with a form of YI₂Br.", "No moments survive from a start with parallel spins.", "The band gap is indirect, from the zone-boundary point k = (0, 1, 0) to the zone-boundary point k = (0.5, 0.5, −0.5). The least direct gap lies at the zone-boundary point k = (0, 1, 0). Here k is in the reciprocal axes of the conventional cell."]}, "run_times": {"relaxation_and_ground_state": ["The learned potential PET-MAD, first guess at the structure, which DFT may not use (8 atoms): 9 s on 4 vCPUs (AMD EPYC).", "Our DFT code, r²SCAN+rVV10 single point, 2 runs (8 atoms, 3×3×3 k-mesh): 21 s and 83 s (spin-polarised) on 4 vCPUs (Intel Xeon).", "Our DFT code, r²SCAN+rVV10 relaxation, unconverged (8 atoms, 3×3×3 k-mesh, 30 steps): 13 min on 4 vCPUs (Intel Xeon).", "Our DFT code, r²SCAN+rVV10 relaxation (8 atoms, 3×3×3 k-mesh, 2 steps): 51 s on 4 vCPUs (Intel Xeon).", "Our DFT code, r²SCAN+rVV10 relaxation (8 atoms, 5×5×5 k-mesh, 4 steps): 61 s on 16 vCPUs (Intel Xeon).", "Our DFT code, r²SCAN+rVV10 single point with band energies (8 atoms, 3×3×3 k-mesh, bands at 78 k-points): 17 s on 16 vCPUs (Intel Xeon).", "Our DFT code, r²SCAN+rVV10 single point with band energies (8 atoms, 3×3×3 k-mesh, bands at 13 k-points): 29 s on 4 vCPUs (Intel Xeon).", "Our DFT code, r²SCAN+rVV10+SOC single point with band energies, 2 runs (8 atoms, 3×3×3 k-mesh): 65 s (bands at 11 k-points) and 3.1 min (with a search for the band edges over many further k-points) on 16 vCPUs.", "Together these used 2.5 vCPU-hours."]}}